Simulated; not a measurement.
{"formula": "ScIrGe", "space_group": "P-62m", "property": "Bader charges", "method": {"name": "r²SCAN, with Bader's analysis of the density", "program": "our DFT code", "known_error": "In our tests on over 100 crystals, our DFT code's and VASP's mean charges of an element differed by 0.01 e in the median, and by about 0.3 e at most, in perchlorates, where our DFT code's match a calculation with all the electrons."}, "notes": ["Sites are numbered by element in the order of the structure's list, and are given only where an element's atoms differ by 0.05 e or more.", "A Bader charge is not an oxidation state: in a salt it's usually smaller, and in an alloy it also counts how the atoms share the space.", "Our own script averages the atoms' charges, and gives any maximum of the density on a bond between two like atoms of a non-metal or metalloid to those atoms.", "Electrons between the atoms, as in an electride, count as an atom's unless the density has a maximum there.", "The values leave out spin–orbit coupling."], "caution": "The crystal's structure or ground state is in some doubt; see the notes after the results.", "values": {"mean_charges_e": {"Sc": 1.62, "Ir": -1.17, "Ge": -0.45}, "charges_of_unlike_sites_e": {"Ge1": 0.19, "Ge2": -0.78}, "mean_basin_volumes_Å3": {"Sc": 10.4, "Ir": 21.8, "Ge": 17.0}}, "structure": {"cell": {"a": 6.638, "c": 3.868}, "sites": [["Sc", "3f", 0.4184, 0, 0], ["Ir", "3g", 0.7544, 0, 0.5], ["Ge", "1a", 0, 0, 0], ["Ge", "2d", "1/3", "2/3", 0.5]], "relaxed_in": "r²SCAN", "starting_structure": "a calculated one from the Open Quantum Materials Database"}, "ground_state": {"method": "r²SCAN", "program": "our DFT code", "energy_above_hull_meV_per_atom": 6, "magnetic_order": "none"}, "notes_on_the_results": {"notes": ["The remaining notes are on the crystal's structure and ground state.", "The crystal lies 6 meV per atom above another structure of this formula, one from the Materials Project in space group Pnma."]}, "run_times": {"this_property": ["Our DFT code, r²SCAN single point with Bader charges (9 atoms, 832 k-points): 26 s on 4 vCPUs (AMD EPYC)."]}}